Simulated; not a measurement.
{"formula": "CuI", "space_group": "F-43m", "property": "the optical frequencies, with the atoms that move in each", "method": {"name": "lattice dynamics at Γ, starting from the crystal as relaxed in OFR2", "program": "VASP 6.6.1", "run_in": "OFR2", "as_run": ["VASP calculated the vibrations at Γ from displacements in OFR2, for the relaxed crystal."], "in_general": "The harmonic frequencies at the zone centre of the primitive cell are calculated in the ground state's own method and magnetic order, for a metal or an insulator. They leave out the longitudinal shift, anharmonicity and the rest of the zone, so they can't show that a crystal is stable. Against 15 or more crystals' measurements, r²SCAN's and HSE06's highest frequency was typically 2 or 3% off, more if soft. Our DFT code gives the force constants, or VASP the forces on displaced atoms, from which our own scripts take them. The scripts impose the crystal's symmetry and the acoustic sum rule, and find the modes."}, "notes": ["VASP calculated the vibrations at Γ from displacements in OFR2, for the relaxed crystal."], "structure": {"cell": {"a": 5.947}, "sites": [["Cu", "4a", 0, 0, 0], ["I", "4c", 0.25, 0.25, 0.25]], "relaxed_in": "OFR2", "starting_structure": "a measured one from the Crystallography Open Database"}, "values": {"lowest_optical_vibration_at_Γ_in_cm⁻¹": 142, "highest_vibration_at_Γ_without_the_longitudinal_shift_in_cm⁻¹": 142}, "notes_on_the_results": {"notes": ["Optical vibrations at Γ in cm⁻¹: 142 (×3). Its kinetic energy is 67% Cu and 33% I. In a polar crystal these are the transverse frequencies.", "Each element's frequency in cm⁻¹, if one of its atoms moved in every primitive cell, all in step, with the other atoms held, as a root mean square over sites and directions: Cu 116 and I 82. The root mean square of all the frequencies at Γ, with the three acoustic ones as zero, is 100 cm⁻¹."]}, "run_times": {"this_calculation": ["VASP, OFR2 forces in one displaced cell for Γ phonons, 4 runs (2 atoms, 432 k-points): 35 to 53 s each on 16 vCPUs (AMD EPYC), summing to 3.1 min."]}}